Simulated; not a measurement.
{"formula": "RbFeSi3O8", "space_group": "P-1", "property": "orbital make-up of the electronic states", "method": {"name": "r²SCAN+U (U = 2.5 eV on Fe), with Löwdin's projections of the states", "program": "our DFT code", "known_error": "In our tests on eleven compounds of Cr to Ni, VASP's U, which acts on other orbitals than our DFT code's, gave the d states 1 to 9 points more of the valence edge, in one made the lowest empty state another band's, and moved the d states' centre up by up to 0.4 eV and the anion's p down by up to 0.6 in the five where those were compared, while another choice of orbitals often changes a share by 10 to 60% of itself."}, "notes": ["Our DFT code projects the states on free atoms' orbitals, made orthogonal by Löwdin's method, and our own script averages over energy, so counts and shares are approximate.", "A shell's centre is the mean energy of the middle 80% of its filled states, over all its element's atoms, and its marks are the means around their 10% and 90% points. Its count includes its share of the bonds, so a formally empty shell has one too.", "What a shell has below the lowest energy that is counted, as in the 2s bands of N, O and F, is left out, so its count can be short.", "Energies are from the valence-band top, and states are counted down to −12 eV, or −17 for Rb 4p. A shell may have gaps between its marks, so its centre is a mean and needn't be a level. Weight in a distant band can pull a mark far out, and the centre too.", "The U lowers the filled states of the shell that it acts on and raises the empty ones, so these figures depend on its size.", "The shares of the highest filled and the lowest empty state are means over any states that are degenerate with them. Those within 0.3 eV can differ, since a flatter band nearby can outweigh that state.", "The rest of the states lies in shells that aren't named, such as most elements' outer s, or in no orbital, as between the atoms. Most metals' empty p shells aren't projected on, so their neighbours' counts and shares take in part of that weight.", "These states are calculated without spin–orbit coupling, which would split Rb 4p.", "The remaining notes are on the crystal's structure and ground state.", "In our tests on oxides, the gap in r²SCAN with a U missed measured ones by 0.5 eV on average, and was about as often too wide as too narrow.", "r²SCAN+U can choose the wrong magnetic order, or give one to a crystal that really has none."], "values": {"filled_shells": {"Rb 4p": {"electrons_per_atom": 6.0, "centre_eV": -8.28, "lower_mark_eV": -8.4, "upper_mark_eV": -8.1}, "Fe 3d": {"electrons_per_atom": 5.7, "centre_eV": -4.79, "lower_mark_eV": -6.5, "upper_mark_eV": -1.0}, "Si 3p": {"electrons_per_atom": 0.9, "centre_eV": -4.61, "lower_mark_eV": -7.2, "upper_mark_eV": -1.9}, "O 2p": {"electrons_per_atom": 5.2, "centre_eV": -2.72, "lower_mark_eV": -6.5, "upper_mark_eV": -0.6}}, "shares_within_0.3_eV_of_the_valence_band_top_percent": {"O 2p": 87, "Fe 3d": 10, "Si 3p": 1, "the rest": 2}, "shares_within_0.3_eV_of_the_conduction_band_bottom_percent": {"Fe 3d": 87, "O 2p": 10, "Si 3p": 1, "the rest": 1}, "shares_of_the_highest_filled_state_percent": {"O 2p": 83, "Fe 3d": 14, "Si 3p": 1, "the rest": 3}, "shares_of_the_lowest_empty_state_percent": {"Fe 3d": 88, "O 2p": 9, "Si 3p": 1, "the rest": 2}}, "structure": {"cell": {"a": 7.414, "b": 7.754, "c": 8.174, "alpha": 111.39, "beta": 104.67, "gamma": 104.43}, "sites": [["Rb", "2i", 0.1398, 0.2941, 0.2821], ["Fe", "2i", 0.208, 0.8137, 0.201], ["Si", "2i", 0.2441, 0.1942, 0.8287], ["Si", "2i", 0.3343, 0.5932, 0.8411], ["Si", "2i", 0.3522, 0.8283, 0.6067], ["O", "2i", 0.0343, 0.1449, 0.8561], ["O", "2i", 0.2051, 0.6484, 0.967], ["O", "2i", 0.2554, 0.7171, 0.3782], ["O", "2i", 0.2501, -0.0122, 0.6873], ["O", "2i", 0.2782, 0.3516, 0.7398], ["O", "2i", 0.2806, 0.6495, 0.6665], ["O", "2i", 0.4065, 0.0683, 0.3037], ["O", "2i", 0.4239, 0.2938, 0.0374]], "relaxed_in": "r²SCAN+U (U = 2.5 eV on Fe)", "starting_structure": "a guess, made by putting other elements into another crystal's structure, and relaxing or resizing it with learned potentials"}, "ground_state": {"method": "r²SCAN+U", "program": "our DFT code", "energy_above_hull_meV_per_atom": 0, "magnetic_order": "antiferromagnetic"}, "notes_on_the_results": {"notes": ["The highest energy at which Rb 4p holds most of the states is −8.09 eV, with no empty range between that and the next filled states."]}, "run_times": {"this_property": ["Our DFT code, r²SCAN+U single point with density of states (26 atoms, 4×4×4 k-mesh, 648-point k-mesh for the density of states, spin-polarised): 14 min on 16 vCPUs (Intel Xeon)."]}}